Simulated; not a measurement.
{"formula": "Sr2Zn4GaSn3", "space_group": "P-4m2", "property": "electric field gradients and quadrupole couplings", "method": {"name": "r²SCAN", "program": "dft", "known_error": "In our tests on 74 crystals, 83 quadrupole couplings of various elements lay typically 10% from the measured ones, and within 25% four times in five, though small ones can be far off."}, "notes": ["The gradients are for atoms at rest. Vzz is the tensor's principal value of largest size. A coupling is the size of eQVzz/h, for the isotope's tabulated quadrupole moment Q (Stone, IAEA, INDC(NDS)-0833, 2021). A site's number counts its element's sites in the structure's order.", "Spin–orbit coupling is left out, which can move the gradients at and beside Sn. In our tests it moved some heavy elements' by next to nothing, and Bi's in Bi₂Se₃ by over half."], "structure": {"cell": {"a": 4.515, "c": 11.374}, "sites": [["Sr", "2g", 0, 0.5, 0.2515], ["Zn", "1a", 0, 0, 0], ["Zn", "1b", 0.5, 0.5, 0], ["Zn", "2g", 0, 0.5, 0.632], ["Ga", "1c", 0.5, 0.5, 0.5], ["Sn", "1d", 0, 0, 0.5], ["Sn", "2g", 0, 0.5, 0.8643]], "relaxed_in": "r²SCAN", "starting_structure": "a calculated one from the Alexandria database"}, "values": {"sites": {"Sr": {"Vzz_1e21_V_per_m2": 2.01, "asymmetry": 0.32, "isotope": "87Sr", "quadrupole_coupling_size_MHz": 14.8, "highest_NQR_line_MHz": 2.45}, "Zn1": {"Vzz_1e21_V_per_m2": -2.6, "asymmetry": 0.0, "isotope": "67Zn", "quadrupole_coupling_size_MHz": 7.66, "highest_NQR_line_MHz": 2.3}, "Zn2": {"Vzz_1e21_V_per_m2": -2.81, "asymmetry": 0.0, "isotope": "67Zn", "quadrupole_coupling_size_MHz": 8.29, "highest_NQR_line_MHz": 2.49}, "Zn3": {"Vzz_1e21_V_per_m2": -1.85, "asymmetry": 0.25, "isotope": "67Zn", "quadrupole_coupling_size_MHz": 5.45, "highest_NQR_line_MHz": 1.62}, "Ga": {"Vzz_1e21_V_per_m2": -8.47, "asymmetry": 0.0, "Vzz_axis": "along c", "isotope": "69Ga", "quadrupole_coupling_size_MHz": 35.0, "highest_NQR_line_MHz": 17.5}, "Sn1": {"Vzz_1e21_V_per_m2": -14.9, "asymmetry": 0.0}, "Sn2": {"Vzz_1e21_V_per_m2": -1.42, "asymmetry": 0.16}}}, "ground_state": {"method": "r²SCAN", "program": "dft", "energy_above_hull_meV_per_atom": 8, "magnetic_order": "none"}, "notes_on_the_results": {"notes": ["By Löwdin's projections, Ga's p orbital along the axis of Vzz holds 1.08 electrons, and the two across it 0.73 each on average. These counts move charge from anions to cations, so they compare only between sites with like neighbours, and to about 0.03 electron. In our tests such counts followed large changes of a gradient, but not always those of about 10%.", "At Sr, Zn1, Zn2, Zn3, Sn1 and Sn2, a coarser mesh of k-points may change the gradient by up to a quarter, or by 0.04 × 10²¹ V/m² where it is small."]}, "run_times": {"this_property": ["r²SCAN single point with electric field gradients (10 atoms, 1,620 k-points): 27 s on 16 vCPUs (AMD EPYC).", "r²SCAN single point with electric field gradients (10 atoms, 784 k-points): 69 s on 4 vCPUs (AMD EPYC).", "r²SCAN single point (10 atoms, 384 k-points): 41 s on 4 vCPUs (AMD EPYC).", "Together these used 15 vCPU-minutes."]}}